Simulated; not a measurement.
{"formula": "La3InGa3", "space_group": "C2/m", "property": "orbital make-up of the electronic states", "method": {"name": "r²SCAN, with Löwdin's projections of the states", "program": "our DFT code", "known_error": "In our tests on 61 crystals, our DFT code and VASP agreed within 0.05 eV on a centre and 1 point on a share nine times in ten, but another choice of orbitals often changes a share by 10 to 60% of itself, and typically moves a centre by 0.1 eV, or by 0.3 for an early metal's d and 0.7 for a metal's p."}, "notes": ["Our DFT code projects the states on free atoms' orbitals, made orthogonal by Löwdin's method, and our own script averages over energy, so counts and shares are approximate.", "A shell's centre is the mean energy of the middle 80% of its filled states, over all its element's atoms, and its marks are the means around their 10% and 90% points. Its count includes its share of the bonds, so a formally empty shell has one too.", "Energies are from the Fermi level, and states are counted down to −12 eV, or −17 for La 5d, In 5s, In 5p, Ga 4s and Ga 4p. A shell may have gaps between its marks, so its centre is a mean and needn't be a level. Weight in a distant band can pull a mark far out, and the centre too.", "Densities of states are of both spins, and are converged to about 5%, except beside narrow peaks and in dips. Those at the Fermi level are averaged over about 0.1 eV, so beside a steep edge they take in its tail.", "The rest of the states lies in shells that aren't named, such as most elements' outer s, or in no orbital, as between the atoms. Most metals' empty p shells aren't projected on, so their neighbours' counts and shares take in part of that weight.", "The d shell of La is wide enough to take in part of the neighbours' states, so its weight in the filled states and at the Fermi level can be too high.", "The f shell of La is empty in the free atom, so its count is mixed in from other states, and its weight in the filled states and at the Fermi level depends much on the projection.", "These states are calculated without spin–orbit coupling, which would split In 5p.", "The remaining notes are on the crystal's structure and ground state.", "r²SCAN can give a metal moments that are too large, or that the real one lacks, and can choose the wrong order."], "caution": "The crystal's structure or ground state is in some doubt; see the notes after the results.", "structure": {"cell": {"a": 11.596, "b": 4.626, "c": 15.036, "beta": 110.33}, "sites": [["La", "4i", 0.0222, 0, 0.3744], ["La", "4i", 0.1048, 0, 0.9239], ["La", "4i", 0.2411, 0, 0.2182], ["In", "4i", 0.2607, 0, 0.6049], ["Ga", "4i", 0.3772, 0, 0.4599], ["Ga", "4i", 0.3985, 0, 0.9258], ["Ga", "4i", 0.4669, 0, 0.7749]], "relaxed_in": "r²SCAN", "starting_structure": "a calculated one from the Alexandria database"}, "values": {"filled_shells": {"La 5d": {"electrons_per_atom": 2.1, "centre_eV": -1.52, "lower_mark_eV": -5.7, "upper_mark_eV": -0.2}, "La 4f": {"electrons_per_atom": 0.1, "centre_eV": -1.09, "lower_mark_eV": -4.0, "upper_mark_eV": -0.2}, "In 5s": {"electrons_per_atom": 1.0, "centre_eV": -5.91, "lower_mark_eV": -8.4, "upper_mark_eV": -2.8}, "In 5p": {"electrons_per_atom": 1.9, "centre_eV": -2.73, "lower_mark_eV": -7.0, "upper_mark_eV": -0.7}, "Ga 4s": {"electrons_per_atom": 1.1, "centre_eV": -5.99, "lower_mark_eV": -7.8, "upper_mark_eV": -3.1}, "Ga 4p": {"electrons_per_atom": 2.2, "centre_eV": -1.81, "lower_mark_eV": -5.7, "upper_mark_eV": -0.4}}, "states_at_the_fermi_level_per_eV_per_atom": 0.55, "mean_states_per_eV_per_atom_in_ranges_from_the_fermi_level": {"−1.5 to 0 eV": 0.82, "−0.3 to 0 eV": 0.72, "0 to 0.3 eV": 0.46, "0 to 1.5 eV": 0.69}, "shares_at_the_fermi_level_percent": {"La 5d": 62, "Ga 4p": 21, "La 4f": 5, "In 5p": 4, "Ga 4s": 1, "the rest": 5}, "states_at_the_fermi_level_per_eV_per_atom_of_its_element": {"La 5d": 0.79, "La 4f": 0.065, "In 5s": 0.018, "In 5p": 0.17, "Ga 4s": 0.017, "Ga 4p": 0.27}}, "ground_state": {"method": "r²SCAN", "program": "our DFT code", "energy_above_hull_meV_per_atom": 45, "magnetic_order": "ferromagnetic", "kind_of_order_is_decided_in_this_method": false}, "notes_on_the_results": {"notes": ["Within 1.5 eV of the Fermi level the density of states, per eV and atom and averaged over about 0.1 eV, is highest (1.02) at −0.55 eV. It stays above half of that from −2.08 to +0.03 eV, which reaches beyond those 1.5 eV. Within 1.5 eV of the Fermi level it is lowest (0.42) at +0.15 eV.", "The remaining notes are on the crystal's structure and ground state.", "The magnetic order is undecided, since the lowest states are too close to rank with confidence."]}, "run_times": {"this_property": ["Our DFT code, r²SCAN single point with density of states (14 atoms, 9×9×9 k-mesh, 16×16×16 k-mesh for the density of states, spin-polarised): 9.8 min on 16 vCPUs (AMD EPYC)."]}}